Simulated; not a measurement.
{"step": "SiHI3* → SiHI2* + I*", "face": "NbSi₂(10-12)", "about": "Part of a network of reactions for the thermal atomic layer deposition of NbSi2 on itself. The slab was cut from the crystal at rev-vdW-DF2's lattice (a = 4.810, c = 6.607 Å), and is 7.6 Å thick, with its lowest 52% of atoms held and Si outermost. In rev-vdW-DF2 it had the lowest surface energy, by only 1 to 3%, of 24 endings of 6 low-index faces that aren't polar, each in its smallest cell, at chemical potentials midway between those of the film's equilibria with its two neighbouring solids. In rev-vdW-DF2's tests of this slab with Cl, CO and an adatom, a finer k-mesh than the energies' moved an energy of adsorption by up to 0.006 eV (0.5%), a wider cell (where the site was the same) by 0.01 eV (1.0%), and more held layers by 0.03 eV (2.5%), where the percentages are of those energies' mean size.", "method": "Plane-wave PAW DFT in our DFT code. rev-vdW-DF2 made the structures and vibrations, from starts that learned potentials proposed, and r²SCAN+rVV10, optB88-vdW and RPBE are single points on those structures. optB88-vdW is close kin to rev-vdW-DF2, so their agreement shows little, and RPBE has no dispersion, so it binds large fragments too weakly. A star marks what is adsorbed. Each fragment is alone in its cell on a clean face, where a film that grows is crowded and rough. Energies are electronic, with no zero-point energy unless they say so. The slab is Nb27Si60, with its lowest 45 atoms held, in a cell of 1.53 nm² by 25 Å, with a dipole correction. Its k-mesh is 2×2 shifted for structures and 3×3 shifted for energies, which are extrapolated from a Gaussian smearing of 0.2 eV. Each energy had a search for lower electronic states. rev-vdW-DF2's also tested for a magnet, and the other methods have spin only where it found one. Wavenumbers are with the slab held still, so by the reduced mass the stretch of a bond to one of its atoms is too low, by up to about half where that atom is much the lighter. Reactants and products are each at their lowest found, and apart, from runs that aren't among those timed here. For a metal complex that any cycle doses, a whole silane, H2, O2, O3 and N2O, that is only among the forms in which it lands from the gas. Free molecules and solids were relaxed in rev-vdW-DF2 too, in cells and meshes of their own, and each method has one cutoff for them and the slab. Atoms count as bonded within 1.22 times the sum of their covalent radii plus 0.1 Å, and hollows of different stacking aren't told apart.", "search": "The learned potential PET-MAD began 18 scans and 40 guesses with the bonds half made, and refined the lowest, which it also tried at 24 other places. Another learned potential climbed from 32 copies of the lowest tops. DFT tried 4 of the lowest paths, and a lower one may exist. Moves between sites and conformers are taken to be faster than the step. One calculator jumped between all these structures, which is the likely cause of any warning on its trajectory's energy.", "known_errors": ["Against 15 barriers of small molecules on Ru, Rh, Ir and NiAl, derived from measurements (three are those of functionals that match molecular beams, one of them RPBE), the mean absolute error was 0.41 eV (46% of the mean size) in rev-vdW-DF2, 0.50 (55%) in r²SCAN+rVV10, 0.35 (39%) in optB88-vdW and 0.16 (18%) in RPBE. On average rev-vdW-DF2 put the 7 from the gas 0.56 eV (77%) too low, the 5 splittings on the surface 0.29 eV (31%) too low and the 3 recombinations 0.28 eV (22%) too high. In rev-vdW-DF2, 29 differences between them of over 0.2 eV (0.87 on average) were 58% off, and 86% had the right sign. So rev-vdW-DF2 missed our pass mark (0.2 eV and 25%, with differences under 50% off and 85% right in sign). RPBE met it. Trends between faces are barely tested. No measured case had a halogen, a precursor or a large ligand, or was on Mo or a silicide.", "A random 162 steps were searched again on PET-MAD alone, about three times as hard and from another seed. In rev-vdW-DF2 its top was over 0.1 eV lower (about 14% of a typical barrier) in 24, and that much higher in 11. Only 10 of the lower ones were converged saddles that lead to the products, and those were at most 0.5 eV lower.", "As a test of the program alone, VASP made r²SCAN+rVV10 single points on the same structures for 1099 steps of smaller fragments without spin. Its barriers differed from our DFT code's by a mean 0.004 eV (0.6% of their mean size), and by at most 0.03."], "outcome": "The top is a saddle that was converged on DFT's forces, with a negative curvature along its mode. DFT relaxations from its two sides gave the structures before and after it. Those could stop at 0.05 eV/Å, so either may be a shelf and no true minimum.", "top_above_the_reactants_eV": {"r²SCAN+rVV10": 0.04, "optB88-vdW": 0.08, "RPBE": 0.12}, "top_above_the_free_molecule_eV": {"rev-vdW-DF2": -1.63, "r²SCAN+rVV10": -1.65, "optB88-vdW": -1.51, "RPBE": 0.09, "range": "1.74 eV, 143% of their mean size (0.14 eV without RPBE)", "signs": "differ, but only by RPBE's"}, "reaction_energy_eV": {"rev-vdW-DF2": -0.62, "r²SCAN+rVV10": -0.63, "optB88-vdW": -0.66, "RPBE": -0.88, "range": "0.26 eV, 37% of their mean size (0.04 eV without RPBE)", "signs": "agree"}, "rates": {"about": "By transition-state theory, at kT/h over the highest in free energy of the top and the two sides, with no tunnelling, diffusion or count of equivalent paths. Where two fragments meet, a constant is per site, and is to be multiplied by both coverages. The adsorbate's atoms vibrate harmonically on a rigid slab, with imaginary modes and those under 50 cm⁻¹ raised to that, which understates the entropy of what is loosely bound.", "°C": [200, 300, 400], "forward": {"rev-vdW-DF2_zero_point_change_to_the_top_eV": -0.02, "rev-vdW-DF2_prefactor_over_the_top_at_300_°C_per_s": "2.8e+12", "log10_rate_constant_per_s": {"rev-vdW-DF2": [12.0, 12.1, 12.1], "r²SCAN+rVV10": [12.2, 12.3, 12.3], "optB88-vdW": [11.8, 11.9, 12.0], "RPBE": [11.3, 11.5, 11.7], "range": [0.9, 0.8, 0.6], "range_without_RPBE": [0.4, 0.4, 0.3]}}, "backward": {"rev-vdW-DF2_zero_point_change_to_the_top_eV": -0.03, "rev-vdW-DF2_prefactor_over_the_top_at_300_°C_per_s": "2.4e+12", "log10_rate_constant_per_s": {"rev-vdW-DF2": [5.4, 6.6, 7.5], "r²SCAN+rVV10": [5.6, 6.8, 7.6], "optB88-vdW": [4.7, 6.1, 7.1], "RPBE": [2.0, 3.8, 5.1], "range": [3.6, 3.0, 2.5], "range_without_RPBE": [0.9, 0.7, 0.5]}}, "from_the_gas": {"about": "Of an ideal gas that is trapped at every collision, and then either leaves or takes this step, on 15 sites a nm².", "collisions_per_site_and_s_at_10_Pa": [4000.0, 3600.0, 3300.0], "log10_chance_per_collision": {"rev-vdW-DF2": [0.0, 0.0, 0.0], "r²SCAN+rVV10": [0.0, 0.0, 0.0], "optB88-vdW": [0.0, 0.0, 0.0], "RPBE": [-6.1, -5.7, -5.5], "range": [6.1, 5.7, 5.5], "range_without_RPBE": [0.0, 0.0, 0.0]}}}, "in_rev-vdW-DF2": {"apart": {"SiHI3*": "I to 1 Nb (×2); Si to 1 Si; I to 2 Nb and 1 Si", "I*": "I to 1 Nb and 1 Si", "SiHI2*": "Si to 1 Nb; I to 1 Nb and 1 Si"}, "along_the_path": {"before": {"eV_against_the_top_on_the_structures_mesh": -0.06, "parting_I1–Si2_Å": 2.62, "bonded": "I to 1 Nb (×2); Si to 1 Si; I to 2 Nb and 1 Si"}, "top": {"eV_against_the_top_on_the_structures_mesh": 0.0, "parting_I1–Si2_Å": 3.15, "bonded": "I to 1 Nb and 1 Si; Si to 1 Si; I to 2 Nb and 1 Si; I to 1 Nb"}, "after": {"eV_against_the_top_on_the_structures_mesh": -0.03, "parting_I1–Si2_Å": 3.6, "bonded": "I to 1 Nb and 1 Si; Si to 1 Si; I to 2 Nb and 1 Si; I to 1 Nb"}}, "at_the_top": {"bonds_to_the_slab_Å": {"I1–Si(s)": [2.83], "I1–Nb(s)": [2.94], "Si2–Si(s)": [2.36], "I4–Nb(s)": [3.02, 3.29], "I4–Si(s)": [3.1], "I5–Nb(s)": [3.15]}, "own_bonds_Å": {"Si2–H3": 1.51, "Si2–I4": 2.71, "Si2–I5": 2.56}, "bader_charge_e": -0.72, "bader_charges_e": {"I1": -0.38, "Si2": 1.01, "H3": -0.6, "I4": -0.36, "I5": -0.38}, "work_function_eV": {"clean": 4.98, "with_it": 4.43}, "d_band_centre_of_the_bonded_atoms_when_clean_eV": 0.62, "largest_move_of_a_slab_atom_Å": 0.26, "wavenumbers_cm-1": "45i 32 36 46 60 71 75 77 100 162 232 270 503 544 2040", "structure_Å": "I1 0.00 0.00 2.01; Si2 1.36 2.83 2.16; H3 1.58 2.66 3.65; I4 3.03 4.92 1.76; I5 -0.98 3.78 1.78; Nb(s) 0.97 -0.04 -0.76; Si(s) -1.35 -1.26 -0.13; Si(s) 1.92 2.26 -0.06; Nb(s) 2.87 6.46 -1.15; Nb(s) 4.22 3.61 -0.69; Si(s) 5.28 6.02 -0.07; Nb(s) -0.41 2.91 -1.19"}}, "run_times": ["a search for a fragment's poses with the learned potential PET-MAD (92 atoms): 594 s on 16 vCPUs (AMD EPYC).", "a search for a step's saddles with the learned potential PET-MAD (92 atoms): 712 s on 16 vCPUs (AMD EPYC).", "rev-vdW-DF2 search for a saddle and its ends in our DFT code, with the learned potential PET-MAD choosing the steps, 5 runs (92 atoms): 251 to 910 s each on 16 vCPUs (AMD EPYC, Intel Xeon).", "rev-vdW-DF2 relaxation of a slab in our DFT code (87 atoms): 33 s on 16 vCPUs (AMD EPYC).", "rev-vdW-DF2 single point on a slab in our DFT code, with a search for lower electronic states, 3 runs (87 to 92 atoms): 16 to 244 s each on 16 vCPUs (AMD EPYC).", "r²SCAN+rVV10 single point on a slab in our DFT code, with a search for lower electronic states, 2 runs (87 to 92 atoms): 89 to 140 s each on 16 vCPUs (AMD EPYC).", "optB88-vdW single point on a slab in our DFT code, with a search for lower electronic states, 2 runs (87 to 92 atoms): 43 to 48 s each on 16 vCPUs (AMD EPYC).", "RPBE single point on a slab in our DFT code, with a search for lower electronic states, 2 runs (87 to 92 atoms): 24 to 46 s each on 16 vCPUs (AMD EPYC).", "searches for saddles and their ends with a learned potential, and not DFT (92 atoms): 17 s on one shared H100.", "rev-vdW-DF2 force constants of an adsorbate by finite differences in our DFT code (92 atoms): 464 s on 16 vCPUs (Intel Xeon)."]}